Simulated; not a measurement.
{"formula": "Cs2Ru2OF10", "space_group": "P2/c", "property": "Mössbauer parameters", "of": {"nucleus": "99Ru"}, "method": {"name": "r²SCAN", "program": "dft", "known_error": "In our tests its isomer shifts missed 11 measured ones by 0.06 mm/s on average, of a range of 1.9."}, "notes": ["The parameters are for atoms at rest. Velocities are for the γ ray of 89.4 keV. The coupling is eQVzz, for the excited level's tabulated quadrupole moment Q of +231 mb (Stone, IAEA, INDC(NDS)-0833, 2021).", "The hyperfine field rests on the calculated magnetic order, leaves out its orbital and dipolar parts, which can be as large, and isn't given as a value. In our tests on two oxides, with parallel spins, it was 0.9 and 2.9 times the measured one.", "The isomer shift is against Ru metal, from the density at the nucleus by a straight line that is fitted to the measured shifts of 11 sites. Four of those are complex ions, which we calculated in salts of our own choice. We haven't compared this nucleus's calculated couplings with measured ones.", "The gradients are those of the magnetic state, whose order, uneven filling of the orbitals or slight distortion can give a site a gradient or an asymmetry that the structure's symmetry forbids.", "The gradient at Ru depends on how its open d shell is filled, which spin–orbit coupling, left out here, can change. In our tests on four salts of Fe with nearly degenerate d orbitals, the splittings were mostly 1.6 to 3 times too large.", "The remaining notes are on the crystal's structure and ground state.", "r²SCAN can choose the wrong magnetic order, or give one to a crystal that really has none."], "caution": "The crystal's structure or ground state is in some doubt; see the notes after the results.", "values": {"sites": {"Ru": {"isomer_shift_mm_per_s": 0.07, "quadrupole_coupling_mm_per_s": -0.41, "Vzz_1e21_V_per_m2": -5.24, "asymmetry": 0.33, "Vzz_axis": "along its bonds to F and O", "contact_hyperfine_field_T": null}}}, "structure": {"cell": {"a": 7.418, "b": 5.115, "c": 13.922, "beta": 100.65}, "sites": [["Cs", "4g", 0.266, 0.1157, 0.0884], ["Ru", "4g", 0.2088, 0.4847, 0.832], ["O", "2e", 0, 0.4003, 0.25], ["F", "4g", 0.0875, 0.1776, 0.8581], ["F", "4g", 0.1417, 0.3654, 0.4447], ["F", "4g", 0.2907, 0.338, 0.7242], ["F", "4g", 0.3408, 0.2114, 0.314], ["F", "4g", 0.4214, 0.348, 0.9127]], "relaxed_in": "r²SCAN", "starting_structure": "a guess, made by putting other elements into another crystal's structure, and relaxing or resizing it with learned potentials"}, "ground_state": {"method": "r²SCAN", "program": "dft", "energy_above_hull_meV_per_atom": 0, "magnetic_order": "antiferromagnetic"}, "notes_on_the_results": {"notes": ["At Ru the calculation gives a contact hyperfine field of size 51.3 T.", "By Löwdin's projections, Ru's d orbitals hold 5.67 electrons, and dxy + dx²−y² − (dxz + dyz)/2 − dz² is −0.08, with z along the axis of Vzz. These counts move charge from anions to cations, so they compare only between sites with like neighbours, and to about 0.03 electron. A positive imbalance makes Vzz more positive, but uneven p orbitals, which aren't counted, often outweigh it.", "The remaining notes are on the crystal's structure and ground state.", "Without a U, the gap in r²SCAN of a compound with moments on an open d shell can be several times too narrow.", "The ground state leaves out spin–orbit coupling, which is strong on Ru, and can change or remove the moments, and with them the order and any gap."]}, "run_times": {"this_property": ["r²SCAN single point with electric field gradients (60 atoms, 40 k-points, spin-polarised): 2.5 min on 16 vCPUs (Intel Xeon).", "r²SCAN single point (60 atoms, 40 k-points, spin-polarised): 3.4 min on 16 vCPUs (Intel Xeon).", "Together these used 94 vCPU-minutes."]}}